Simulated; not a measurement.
{"formula": "CeIr2", "space_group": "Fd-3m", "property": "surface energy and work function", "of": {"face": "(1 0 0)", "termination": "half a plane of Ce, with 2 Ir at 0.95 Å beneath it as cut"}, "method": {"name": "r²SCAN on a slab", "program": "dft", "known_error": "In our r²SCAN tests on four faces of Fe and Ni, work functions were 0.25 to 1.0 eV too low, and Fe's mean surface energy matched measurement; other magnets' are untested."}, "notes": ["The slab was started in the crystal's magnetic order, and no other was tried at the face.", "Its f electrons can settle in other orbitals than the crystal's, which isn't checked directly. In our tests that moved a metal's surface energy by about 0.1 J/m², and made an oxide's far too high.", "The surface stress is rough: in our test on one face of a metal, it went from 0.8 to 1.9 N/m with the mesh and the thickness.", "The moments are sizes, for each element's outermost atoms, however deep those lie. Each is within a sphere whose radius is about 0.4 of its atom's shortest bond, so a change in that bond at the face changes the value by that alone.", "The cut leaves half of one plane on each side, and a face that ends in a whole plane can have very different values.", "The cut breaks 34.8 Ce–Ir (3.14 Å), 13.9 Ir–Ir (2.68 Å) and 7.0 Ce–Ce (3.28 Å) bonds per nm², for the two new faces together.", "The slab is bare and stoichiometric. A learned potential (PET-OMat) chose its cut and starting positions, from which r²SCAN relaxed it. A reconstruction may have been missed, and no other thickness was tried.", "The values leave out spin–orbit coupling.", "The remaining notes are on the crystal's structure and ground state.", "r²SCAN leaves the 4f electron of trivalent Ce at the Fermi level, which can make an insulator a metal. A partly filled 4f shell has several states in r²SCAN, and a calculation can end in one that is up to 0.1 eV per atom above the lowest."], "caution": "Some of these results are doubtful; see the notes after them.", "structure": {"origin_choice": 2, "cell": {"a": 7.584}, "sites": [["Ce", "8a", 0.125, 0.125, 0.125], ["Ir", "16d", 0.5, 0.5, 0.5]], "relaxed_in": "r²SCAN", "starting_structure": "a calculated one from the Materials Project", "slab": {"atoms": 36, "thickness_A": 11.4, "surface_cell": {"a": 7.58, "b": 7.58, "gamma": 90.0}}}, "values": {"surface_energy_J_per_m2": 1.8, "work_function_eV": 3.5, "tensile_surface_stress_averaged_over_directions_N_per_m": 1.7, "outer_atoms_move_out_from_slab_middle_A": {"Ce": -0.24}, "moment_within_spheres_of_topmost_atoms_μB": {"Ce": 0.7}, "their_moment_within_spheres_in_the_crystal_μB": {"Ce": 0.36}}, "ground_state": {"method": "r²SCAN", "program": "dft", "energy_above_hull_meV_per_atom": 0, "magnetic_order": "ferromagnetic", "kind_of_order_is_decided_in_this_method": false}, "notes_on_the_results": {"notes": ["Those differ slightly, which adds to the error of any difference between the runs, and can by itself fail a check.", "Another cut of this face gives 1.93 J/m², as the mean of its two sides.", "The remaining notes are on the crystal's structure and ground state.", "The magnetic order is undecided, since the lowest states are too close to rank with confidence. DFT often gives a metal weak moments that the real one lacks, so this one's may not be real."]}, "run_times": {"this_property": ["The learned potential PET-OMat, first guess at the structure, which DFT may not use (6 atoms): 12 s on 4 vCPUs (AMD EPYC).", "The learned potential PET-OMat, screening and relaxations of candidate slabs, 3 runs (at most 96 atoms): from 38 s (1 face) to 3.7 min (7 faces) on 16 vCPUs, summing to 5.1 min.", "r²SCAN relaxation in a fixed cell, 2 runs (18 atoms, 49 k-points, spin-polarised, cell with vacuum): 3.5 min (5 steps) and 15 min (4 steps) on 16 vCPUs.", "r²SCAN relaxation in a fixed cell (36 atoms, 28 k-points, spin-polarised, cell with vacuum, 8 steps): 3.9 h on 32 vCPUs (Intel Xeon).", "r²SCAN single point, with its SCF unconverged, 3 runs (spin-polarised, cell with vacuum): from 10 min (18 atoms, 121 k-points) to 66 min (36 atoms, 66 k-points) on 16 vCPUs (Intel Xeon), summing to 1.9 h.", "r²SCAN single point (18 atoms, 121 k-points, spin-polarised, cell with vacuum): 12 min on 16 vCPUs (AMD EPYC).", "r²SCAN single point, 2 runs (spin-polarised, cell with vacuum): 34 min (18 atoms, 121 k-points) and 2.1 h (36 atoms, 66 k-points) on 32 vCPUs (Intel Xeon).", "r²SCAN single point, 8 runs (spin-polarised): from 1.8 min (6 atoms, 1,815 k-points) to 7.1 min (12 atoms, 1,152 k-points) on 4 vCPUs, summing to 33 min.", "r²SCAN single point, 6 runs (spin-polarised): from 95 s (12 atoms, 990 k-points) to 5.0 min (24 atoms, 88 k-points, cell with vacuum) on 16 vCPUs, summing to 19 min.", "r²SCAN relaxation in a fixed cell, with its SCF unconverged (36 atoms, 28 k-points, spin-polarised, cell with vacuum): 28 min on 16 vCPUs (Intel Xeon).", "r²SCAN relaxation in a fixed cell (36 atoms, 25 k-points, spin-polarised, cell with vacuum, 7 steps): 11 s on one H100 GPU.", "r²SCAN relaxation in a fixed cell, 3 runs (24 atoms, 35 k-points, spin-polarised, cell with vacuum): from 54 s (5 steps) to 4.3 min (8 steps) on 16 vCPUs, summing to 6.6 min.", "Together these used 266 vCPU-hours and 11 s of an H100.", "These runs were for 7 cuts of its faces together."]}}